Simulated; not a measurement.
{"formula": "Ni3TeO6", "space_group": "R3", "property": "relaxed structure and ground state", "method": {"name": "vdW-DF-cx", "program": "VASP 6.6.1", "in_general": "The crystal is relaxed with density functional theory in VASP, a plane-wave PAW code, using vdW-DF-cx, a nonlocal van der Waals functional, with spin. DFT starts from a learned potential's guess (PET-MAD or PET-OMat) where that lies near the starting structure, and from the starting structure too where the guess goes far. A few collinear magnetic orders are tried wherever a moment survives, and the relaxation keeps the starting symmetry unless such an order lowers it. All this is at 0 K, for perfectly ordered crystals, without zero-point energy, spin–orbit coupling or a Hubbard U. VASP gives the energies, forces and stresses, and our own optimiser moves the atoms and the cell, with the stress corrected for the finite cutoff.", "caveats": ["This functional's exchange is a GGA's, which makes a magnetic insulator's gap far too narrow, or closes it. In our test rev-vdW-DF2 gave NiCl₂ 1.0 eV, where HSE06 gave 4.2."]}, "notes": ["This functional's exchange is a GGA's, which makes a magnetic insulator's gap far too narrow, or closes it. In our test rev-vdW-DF2 gave NiCl₂ 1.0 eV, where HSE06 gave 4.2."], "structure": {"cell": {"a": 5.092, "c": 13.763}, "sites": [["Ni", "3a", 0, 0, 0], ["Ni", "3a", 0, 0, 0.2015], ["Ni", "3a", 0, 0, 0.496], ["Te", "3a", 0, 0, 0.6954], ["O", "9b", 0.028, 0.6712, 0.7629], ["O", "9b", 0.0292, 0.3665, 0.2654]], "relaxed_in": "vdW-DF-cx", "starting_structure": "a measured one from the Crystallography Open Database", "before_relaxation": {"space_group": "R3", "cell": {"a": 5.109, "c": 13.767}, "sites": [["Ni", "3a", 0, 0, 0], ["Ni", "3a", 0, 0, 0.2017], ["Ni", "3a", 0, 0, 0.4939], ["Te", "3a", 0, 0, 0.6958], ["O", "9b", 0.032, 0.6917, 0.7659], ["O", "9b", 0.04, 0.3702, 0.2718]]}}, "values": {"volume_Å3_per_atom": 10.3, "density_g_per_cm3": 6.44, "formation_energy_eV_per_atom": -0.873, "band_gap_eV": 0.2, "least_direct_gap_eV": 0.35, "magnetic_order": "ferrimagnetic", "net_spin_moment_μB_per_formula_unit": 2.0, "largest_atomic_spin_moment_μB": 1.46}, "measured": ["Measured at 292 K: a = 5.109 Å and c = 13.767 Å (Becker and Berger, Acta Crystallographica E, 2006; COD 2211031). The relaxed volume is 0.7% smaller. In the measured cell, the relaxed fractional coordinates put every atom within 0.10 Å of its measured place. One Te atom's 6 nearest O in the measured crystal lie at a mean of 1.94 Å, and in the relaxed one the same atoms lie at a mean of 2.01 Å. Either the calculation or the measurement may be at fault, since published coordinates are often much less sure than the cell."], "notes_on_the_results": {"notes": ["Relaxed Ni₃TeO₆: space group R3, 10 atoms in the primitive cell, 10.30 Å³ per atom, 6.44 g/cm³", "Neighbours: Ni1 has 6 O (3 at 2.00 and 3 at 2.05 Å) [NiO₆ octahedron, angles 83 to 100°]. Ni2 has 6 O (3 at 2.00 and 3 at 2.13 Å) [NiO₆ octahedron, angles 79 to 102°]. Ni3 has 6 O (3 at 2.00 and 3 at 2.09 Å) [NiO₆ octahedron, angles 79 to 101°]. Te has 6 O (3 at 1.98 and 3 at 2.03 Å) [TeO₆ octahedron, angles 82 to 100°]. O1 has 1 Te at 1.98 Å and 3 Ni (1 at 2.00, 1 at 2.05 and 1 at 2.13 Å). O2 has 3 Ni (2 at 2.00 and 1 at 2.09 Å) and 1 Te at 2.03 Å. The shortest Ni–Ni distance is 2.77 Å.", "Formation energy: −0.873 eV per atom, from ferromagnetic fcc Ni (space group Fm-3m), trigonal Te (space group P3_121) and O₂ molecules.", "Magnetism: ferrimagnetic, with a net moment of 2.00 μB per formula unit (μ₀M = 0.226 T). Spins are opposed in all of the Ni1–Ni2 pairs at 2.77 Å and in none of the Ni2–Ni3 pairs at 2.99 Å. The moments within atomic spheres, whose radii are about 0.4 of each atom's shortest bond and so grow with it, are Ni1 −1.30, Ni2 1.46, Ni3 1.40, O1 0.04, O2 0.09 μB.", "This is the lowest state found from 17 collinear starts. On the structure relaxed from parallel spins, rougher runs with fewer k-points give the states these energies in meV per Ni, by the share of pairs that are opposed: this order (all of Ni1–Ni2 at 2.80 Å, none of Ni2–Ni3 at 3.01 Å, all of Ni1–Ni2 at 3.44 Å and all of Ni1–Ni3 at 3.77 Å), −52; none of Ni1–Ni2 at 2.80 Å, none of Ni2–Ni3 at 3.01 Å, all of Ni1–Ni2 at 3.44 Å and all of Ni1–Ni3 at 3.77 Å, −46; none of Ni1–Ni2 at 2.80 Å, all of Ni2–Ni3 at 3.01 Å, none of Ni1–Ni2 at 3.44 Å and all of Ni1–Ni3 at 3.77 Å, −36; parallel, 0. With each relaxed and with the full k-points, this state lies 66 meV per Ni below parallel spins. The list leaves out further states, from −36 up.", "Band gap (vdW-DF-cx): 0.20 eV, from the top of the valence bands at a point near k = (0, 0, 1.16) in the minority spin to the bottom of the conduction bands at Γ in the other. The least direct gap within one spin is 0.35 eV, at a point near k = (0, 0, 0.09). Here k is in the reciprocal axes of the conventional cell."]}, "run_times": {"this_calculation": ["VASP, vdW-DF-cx single point, 10 runs (10 atoms): from 36 s (98 k-points, light settings) to 2.5 min (6×6×6 k-mesh, spin-polarised) on 16 vCPUs, summing to 13 min.", "VASP, vdW-DF-cx single point, 12 runs (20 atoms, spin-polarised, light settings): from 99 s (49 k-points) to 4.1 min (64 k-points) on 32 vCPUs, summing to 32 min.", "The learned potential PET-OMat, finite-difference Hessian to precondition DFT's relaxation, 3 runs: from 8 s to 10 s (both of those: 10 atoms) on 4 vCPUs (AMD EPYC), summing to 27 s.", "VASP, vdW-DF-cx relaxation, 2 runs (10 atoms, 98 k-points, spin-polarised, 5 steps): 5.5 to 6.0 min each on 16 vCPUs.", "VASP, vdW-DF-cx relaxation (20 atoms, 49 k-points, spin-polarised, 4 steps): 3.6 min on 32 vCPUs (AMD EPYC).", "VASP, vdW-DF-cx single point with band energies (10 atoms, 6×6×6 k-mesh, bands at 265 k-points, spin-polarised): 7.5 min on 16 vCPUs (AMD EPYC).", "Together these used 28 vCPU-hours."]}}